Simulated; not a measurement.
{"formula": "Y14Ge4O29F5", "space_group": "P1", "property": "effective masses", "method": {"name": "r²SCAN without spin–orbit coupling or phonons, as the bare bands' conductivity masses, averaged over each edge's carriers at 300 K", "program": "The DFT code and BoltzTraP2 26.3.1"}, "notes": ["A carrier's mass is the harmonic mean over directions.", "The distance to the next band is the least at one k-point, among the states within 0.1 eV of the edge.", "A density-of-states mass is that of one band with both spins which would hold as many carriers.", "The moments are held in their order, which a real crystal may have lost at 300 K. Another order, even of nearly the same energy, can halve or double a heavy mass.", "Values are capped at 50 mₑ. A heavier mass is only rough, and the interpolation's noise can make it far too light.", "Coordinates of k are in the reciprocal axes of the conventional cell.", "The remaining notes are on the crystal's structure and ground state.", "Where the moments lie on non-metals, the gap in r²SCAN can be far narrower than a hybrid functional's.", "r²SCAN can choose the wrong magnetic order, or give one to a crystal that really has none."], "caution": "Some of these results are doubtful; see the notes after them.", "values": {"electron_mass_mₑ": 6.2, "electron_masses_by_direction_mₑ": {"along a": 2.1, "at 3° from the normal to the ab plane": "over 50", "at 4° from the normal to the ac plane": "over 50"}, "electron_density_of_states_mass_mₑ": 4.2, "effective_density_of_conduction_states_at_300_K_per_cm3": 2.1e+20, "conduction_bottom_at": "zone-boundary point k = (0.5, 0, 0)", "distance_to_the_next_conduction_band_of_its_spin_eV": 0.06, "distance_to_the_conduction_bottom_of_the_other_spin_eV": 4.09, "hole_mass_mₑ": 6.7, "hole_masses_by_direction_mₑ": {"along a": 2.3, "along c": "over 50", "normal to the ac plane": "over 50"}, "hole_density_of_states_mass_mₑ": 3.9, "effective_density_of_valence_states_at_300_K_per_cm3": 2e+20, "valence_top_at": "zone-boundary point k = (0, 0, 0.5)", "distance_to_the_next_valence_band_of_its_spin_eV": 0.08, "distance_to_the_valence_top_of_the_other_spin_eV": 0.23}, "structure": {"cell": {"a": 5.582, "b": 10.894, "c": 12.131, "alpha": 90.26, "beta": 90.02, "gamma": 79.62}, "sites": [["Y", "1a", 0, 0, 0], ["Y", "1a", -0.0027, 1.0003, 0.2879], ["Y", "1a", 0.0532, 0.3313, 0.6508], ["Y", "1a", 0.1106, 0.6576, 0.9954], ["Y", "1a", 0.1084, 0.6595, 0.2857], ["Y", "1a", 0.1922, 0.0091, 0.6437], ["Y", "1a", 0.4263, 0.1563, 0.1447], ["Y", "1a", 0.5072, 0.504, 0.7906], ["Y", "1a", 0.4919, 0.5045, 0.5011], ["Y", "1a", 0.5516, 0.8293, 0.1422], ["Y", "1a", 0.6173, 0.161, 0.7875], ["Y", "1a", 0.6151, 0.162, 0.5011], ["Y", "1a", 0.6868, 0.505, 0.1425], ["Y", "1a", 0.9091, 0.6593, 0.6434], ["Ge", "1a", 0.0529, 0.3325, 0.3679], ["Ge", "1a", 0.0631, 0.33, 0.9236], ["Ge", "1a", 0.5502, 0.8318, 0.4204], ["Ge", "1a", 0.554, 0.8324, 0.8643], ["O", "1a", 0.1209, 0.1947, 0.0047], ["O", "1a", 0.1247, 0.195, 0.2885], ["O", "1a", 0.1245, 0.6238, 0.805], ["O", "1a", 0.2444, 0.9916, 0.1444], ["O", "1a", 0.2427, 0.5019, 0.6518], ["O", "1a", 0.3019, 0.3318, 0.8269], ["O", "1a", 0.2886, 0.3386, 0.4663], ["O", "1a", 0.3157, 0.8278, 0.961], ["O", "1a", 0.3103, 0.8278, 0.3248], ["O", "1a", 0.3559, 0.6643, 0.1423], ["O", "1a", 0.3676, 0.174, 0.6441], ["O", "1a", 0.4745, 0.5206, 0.3144], ["O", "1a", 0.4892, 0.9695, 0.7859], ["O", "1a", 0.487, 0.9682, 0.501], ["O", "1a", 0.6157, 0.7001, 0.78], ["O", "1a", 0.6157, 0.696, 0.5001], ["O", "1a", 0.6433, 0.1473, 0.3139], ["O", "1a", 0.6393, 0.141, 0.9742], ["O", "1a", 0.7406, 0.4888, 0.6432], ["O", "1a", 0.7483, 0.9937, 0.1438], ["O", "1a", 0.7979, 0.8314, 0.9593], ["O", "1a", 0.791, 0.8327, 0.3244], ["O", "1a", 0.8218, 0.3288, 0.8269], ["O", "1a", 0.8083, 0.3301, 0.4608], ["O", "1a", 0.8639, 0.1656, 0.6436], ["O", "1a", 0.8632, 0.6701, 0.1407], ["O", "1a", 0.9929, 0.4634, 0.0064], ["O", "1a", 1.1033, 0.8189, 0.6452], ["O", "1a", 0.9901, 0.464, 0.2821], ["F", "1a", 0.1191, 0.6289, 0.4698], ["F", "1a", 0.4876, 0.5319, 0.9705], ["F", "1a", 0.5333, 0.337, 0.1339], ["F", "1a", 0.9781, 0.0201, 0.4736], ["F", "1a", 0.9855, 0.0272, 0.8162]], "relaxed_in": "r²SCAN", "starting_structure": "a calculated one from the Materials Project"}, "ground_state": {"method": "r²SCAN", "program": "dft", "energy_above_hull_meV_per_atom": 108, "magnetic_order": "ferromagnetic", "kind_of_order_is_decided_in_this_method": false}, "notes_on_the_results": {"notes": ["Electrons, whose edge lies at the zone-boundary point k = (0.5, 0, 0): 2.13 mₑ along a, 120 at 3° from the normal to the ab plane and 330 at 4° from the normal to the ac plane, with a harmonic mean of 6.23. Their density-of-states mass, that of one band with both spins which would hold as many carriers as all their valleys do, is 4.16 mₑ. At the edge's own wavevector, the next band of its spin lies 0.12 eV higher. Among the states within 0.1 eV of the edge, that vertical distance falls to about 0.06 eV. The other spin's edge lies about 4.09 eV higher.", "Holes, whose edge lies at the zone-boundary point k = (0, 0, 0.5): 2.29 mₑ along a, 78 along c and 480 normal to the ac plane, with a harmonic mean of 6.65. Their density-of-states mass, that of one band with both spins which would hold as many carriers as all their valleys do, is 3.94 mₑ. At the edge's own wavevector, the next band of its spin lies 0.19 eV lower. Among the states within 0.1 eV of the edge, that vertical distance falls to about 0.08 eV. The other spin's edge lies about 0.23 eV lower.", "HSE06 puts the valence top at Γ, so the holes' masses may differ from these.", "The gap of these bands, 0.67 eV, is well under HSE06's, 2.09, so their edges may be other states than the real ones, or have other shapes.", "The remaining notes are on the crystal's structure and ground state.", "The crystal's relaxation moved far from the starting structure.", "Started from a learned potential's guess instead, DFT relaxes the crystal into another form, with space group P1 and 13.96 Å³ per atom, which is 32 meV per atom lower, and which the energy above the hull doesn't count.", "The magnetic order is undecided, since the lowest states are too close to rank with confidence."], "on_the_method": {"known_error": "We have no test on magnets or on bands as narrow as its electrons' and holes', whose masses depend strongly on the functional, and whose real carriers often hop as small polarons."}}, "run_times": {"this_property": ["r²SCAN single point with band energies, 7 runs (52 atoms, 64 k-points, spin-polarised): from 4.2 min (bands at 38 k-points) to 12 min (bands at 160 k-points) on 16 vCPUs, summing to 58 min.", "BoltzTraP2, band interpolation and Boltzmann transport (52 atoms, 21 bands, 282 irreducible k-points): 6 s on 4 vCPUs (Intel Xeon).", "Together these used 16 vCPU-hours."]}}